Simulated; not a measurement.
{"formula": "C18H20CoN4O6", "space_group": "P-1", "property": "band gap and magnetic moments under pressure", "method": {"name": "r²SCAN+rVV10, from cells of slightly less and more volume with the shape and atoms relaxed, at 0 K", "program": "dft", "known_error": "In our tests of r²SCAN on nine mostly stiff crystals without moments, the gap's dE/d ln V was on average 1.0 eV from the measured one and its dE/dP 7 meV per GPa, though a soft crystal's error per GPa can be many times that, and those tests say nothing of a magnet's slopes."}, "notes": ["Its molecules, chains or layers are only weakly bound to one another, so the modulus, and any slope per GPa, is rough.", "The remaining notes are on the crystal's structure and ground state.", "Without a U, the gap in r²SCAN+rVV10 of a compound with moments on an open d shell can be several times too narrow.", "r²SCAN+rVV10 can choose the wrong magnetic order, or give one to a crystal that really has none."], "caution": "Some of these results are doubtful; see the notes after them.", "values": {"gap_slope_with_pressure_meV_per_GPa": -32.0, "gap_slope_with_log_volume_eV": 0.68, "least_direct_gap_slope_with_log_volume_eV": 0.95, "log_moment_slope_with_log_volume": 0.0, "hydrostatic_bulk_modulus_GPa": 21.4}, "structure": {"cell": {"a": 6.878, "b": 8.55, "c": 8.764, "alpha": 101.4, "beta": 113.14, "gamma": 103.94}, "sites": [["N", "2i", 0.1297, 0.9864, 0.2542], ["N", "2i", 0.2664, 0.0654, 0.5445], ["H", "2i", 0.0682, 0.6479, 0.0715], ["H", "2i", 0.1678, 0.4479, 0.2355], ["H", "2i", 0.1806, 0.2349, 0.4011], ["H", "2i", 0.2781, 0.9775, 0.9033], ["H", "2i", 0.3231, 0.5389, 0.5578], ["H", "2i", 0.3142, 0.8452, 1.0019], ["H", "2i", 0.3213, 0.1374, 0.6714], ["H", "2i", 0.3015, 0.5189, 0.8538], ["H", "2i", 0.3829, 0.8296, 0.7271], ["H", "2i", 0.4781, 0.5395, 0.1698], ["Co", "1a", 0, 0, 0], ["C", "2i", 0.1348, 0.6863, 0.2129], ["C", "2i", 0.1668, 0.8498, 0.3082], ["C", "2i", 0.1901, 0.5758, 0.3056], ["C", "2i", 0.1911, 0.1107, 0.3988], ["C", "2i", 0.2537, 0.8987, 0.4922], ["C", "2i", 0.2775, 0.6271, 0.489], ["C", "2i", 0.3116, 0.7895, 0.5857], ["C", "2i", 0.3798, 0.2798, 0.0179], ["C", "2i", 0.4802, 0.5332, 0.9222], ["O", "2i", 0.1961, 0.8776, 0.9235], ["O", "2i", 0.2492, 0.2369, 0.0818], ["O", "2i", 0.4052, 0.1758, 0.9074]], "relaxed_in": "r²SCAN+rVV10", "starting_structure": "a measured one from the Crystallography Open Database"}, "ground_state": {"method": "r²SCAN+rVV10", "program": "dft", "energy_above_hull_meV_per_atom": 137, "band_gap_eV": 1.72, "magnetic_order": "ferromagnetic", "kind_of_order_is_decided_in_this_method": false}, "notes_on_the_results": {"notes": ["With 2% less and more volume (steps of 0.02 in ln V), and the shape and atoms relaxed, in the same magnetic order, the pressure changes by +0.45 and −0.40 GPa, which is a bulk modulus of 21.4 GPa. Each 1% of volume changes a by 0.50%, b by 0.27% and c by −0.09%, and the angles too.", "The r²SCAN+rVV10 gap changes by −14 meV when squeezed and by +14 meV when stretched, so dE/d ln V is 0.68 eV and dE/dP is −32.0 meV per GPa.", "The least direct gap changes by −20 meV when squeezed and by +18 meV when stretched, so its dE/d ln V is 0.95 eV and its dE/dP is −44.3 meV per GPa.", "The integral of the spin density's size, which is 0.06 μB per atom, changes by 0.00% when squeezed and by −0.01% when stretched, so d ln m/d ln V is 0.00. The net moment doesn't change.", "A slope of under 1 eV in the volume is within the method's error, so even its sign is unsure.", "The remaining notes are on the crystal's structure and ground state.", "The magnetic order is undecided, since the lowest states are too close to rank with confidence."]}, "run_times": {"this_property": ["r²SCAN+rVV10 relaxation in a fixed cell, 11 runs (49 atoms, 100 k-points, spin-polarised): from 79 s (1 step) to 4.0 min (10 steps) on 16 vCPUs (AMD EPYC), summing to 31 min.", "r²SCAN+rVV10 single point with band energies, 3 runs (49 atoms, 100 k-points, bands at 51 k-points, spin-polarised): 45 to 64 s each on 16 vCPUs (AMD EPYC), summing to 2.7 min.", "Together these used 9.0 vCPU-hours."]}}